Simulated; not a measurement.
{"formula": "Rb6I2Br3", "space_group": "C2/m", "property": "electric field gradients and quadrupole couplings", "method": {"name": "r²SCAN+rVV10", "program": "dft", "known_error": "In our tests on 74 crystals, none a known magnet or with a U, 83 quadrupole couplings lay typically 10% from the measured ones, but small ones can be far off, and in four salts with nearly degenerate d orbitals Fe's Mössbauer splittings were mostly 1.6 to 3 times too large."}, "notes": ["The gradients are for atoms at rest. Vzz is the tensor's principal value of largest size. A coupling is the size of eQVzz/h, for the isotope's tabulated quadrupole moment Q (Stone, IAEA, INDC(NDS)-0833, 2021). A site's number counts its element's sites in the structure's order.", "Spin–orbit coupling is left out, which can move the gradients at and beside I. In our tests it moved some heavy elements' by next to nothing, and Bi's in Bi₂Se₃ by over half.", "The gradients are those of the magnetic state, whose order, uneven filling of the orbitals or slight distortion can give a site a gradient or an asymmetry that the structure's symmetry forbids. Where it makes a site's atoms differ, the largest is given. An NQR line leaves out the hyperfine field of that order, which would split it.", "The remaining notes are on the crystal's structure and ground state.", "Without a U, r²SCAN+rVV10 can turn an insulating oxide or halide with moments into a metal.", "r²SCAN+rVV10 can give a metal moments that are too large, or that the real one lacks, and can choose the wrong order."], "caution": "Some of these results are doubtful; see the notes after them.", "structure": {"cell": {"a": 8.628, "b": 14.938, "c": 8.643, "beta": 109.5}, "sites": [["Rb", "4i", 0.2626, 0, 0.2656], ["Rb", "8j", 0.2495, 0.1629, 0.7364], ["I", "4g", 0, 0.1661, 0], ["Br", "2c", 0, 0, 0.5], ["Br", "4h", 0, 0.33, 0.5]], "relaxed_in": "r²SCAN+rVV10", "starting_structure": "a calculated one from the Alexandria database"}, "values": {"sites": {"Rb1": {"Vzz_1e21_V_per_m2": 1.74, "asymmetry": 0.24, "isotope": "87Rb", "quadrupole_coupling_size_MHz": 5.6, "highest_NQR_line_MHz": 2.83}, "Rb2": {"Vzz_1e21_V_per_m2": 1.7, "asymmetry": 0.18, "isotope": "87Rb", "quadrupole_coupling_size_MHz": 5.49, "highest_NQR_line_MHz": 2.76}, "I": {"Vzz_1e21_V_per_m2": 1.32, "asymmetry": 0.03, "isotope": "127I", "quadrupole_coupling_size_MHz": 22.0, "highest_NQR_line_MHz": 6.59}, "Br1": {"Vzz_1e21_V_per_m2": 1.26, "asymmetry": 0.69, "Vzz_axis": "along a", "isotope": "79Br", "quadrupole_coupling_size_MHz": 9.42, "highest_NQR_line_MHz": 5.07}, "Br2": {"Vzz_1e21_V_per_m2": -1.05, "asymmetry": 0.67, "Vzz_axis": "at 52° to its shortest bond (to Rb)", "isotope": "79Br", "quadrupole_coupling_size_MHz": 7.81, "highest_NQR_line_MHz": 4.19}}}, "ground_state": {"method": "r²SCAN+rVV10", "program": "dft", "energy_above_hull_meV_per_atom": 37, "magnetic_order": "ferromagnetic", "kind_of_order_is_decided_in_this_method": false}, "notes_on_the_results": {"notes": ["By Löwdin's projections, Br1's p orbital along the axis of Vzz holds 1.93 electrons, and the two across it 1.93 each on average; Br2's p orbital along the axis of Vzz holds 1.94 electrons, and the two across it 1.93 each on average. These counts move charge from anions to cations, so they compare only between sites with like neighbours, and to about 0.03 electron. In our tests an imbalance of under 0.2 electron followed the gradient poorly.", "At Rb1, Rb2 and I, a coarser mesh of k-points may change the gradient by up to a quarter, or by 0.04 × 10²¹ V/m² where it is small.", "The remaining notes are on the crystal's structure and ground state.", "The magnetic order is undecided, since a rougher run with opposed spins, which are slight within the atomic spheres, ended near or below parallel spins and wasn't followed up."]}, "run_times": {"this_property": ["r²SCAN+rVV10 single point with electric field gradients, 2 runs (11 atoms, spin-polarised): 33 s (192 k-points) and 53 s (448 k-points) on 16 vCPUs (AMD EPYC).", "r²SCAN+rVV10 single point (11 atoms, 192 k-points, spin-polarised): 36 s on 16 vCPUs (AMD EPYC).", "Together these used 33 vCPU-minutes."]}}